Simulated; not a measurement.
{"formula": "VPd8In2", "space_group": "C2/m", "property": "orbital make-up of the electronic states", "method": {"name": "r²SCAN, with Löwdin's projections of the states", "program": "our DFT code", "known_error": "In our tests on 61 crystals, our DFT code and VASP agreed within 0.05 eV on a centre and 1 point on a share nine times in ten, but another choice of orbitals often changes a share by 10 to 60% of itself, and typically moves a centre by 0.1 eV, or by 0.3 for an early metal's d and 0.7 for a metal's p."}, "notes": ["Our DFT code projects the states on free atoms' orbitals, made orthogonal by Löwdin's method, and our own script averages over energy, so counts and shares are approximate.", "A shell's centre is the mean energy of the middle 80% of its filled states, over all its element's atoms, and its marks are the means around their 10% and 90% points. Its count includes its share of the bonds, so a formally empty shell has one too.", "Energies are from the Fermi level, and states are counted down to −12 eV, or −17 for V 3d, In 5s and In 5p. A shell may have gaps between its marks, so its centre is a mean and needn't be a level. Weight in a distant band can pull a mark far out, and the centre too.", "Densities of states are of both spins, and are converged to about 5%, except beside narrow peaks and in dips. Those at the Fermi level are averaged over about 0.1 eV, so beside a steep edge they take in its tail.", "The rest of the states lies in shells that aren't named, such as most elements' outer s, or in no orbital, as between the atoms. Most metals' empty p shells aren't projected on, so their neighbours' counts and shares take in part of that weight.", "These states are calculated without spin–orbit coupling, which would split In 5p.", "The remaining notes are on the crystal's structure and ground state.", "r²SCAN can give a metal moments that are too large, or that the real one lacks, and can choose the wrong order."], "structure": {"cell": {"a": 14.112, "b": 4.059, "c": 6.317, "beta": 107.39}, "sites": [["V", "2a", 0, 0, 0], ["Pd", "4i", 0.0933, 0, 0.4458], ["Pd", "4i", 0.1748, 0, 0.9124], ["Pd", "4i", 0.3631, 0, 0.8207], ["Pd", "4i", 0.4613, 0, 0.2706], ["In", "4i", 0.2809, 0, 0.3449]], "relaxed_in": "r²SCAN", "starting_structure": "a calculated one from the Alexandria database"}, "values": {"filled_shells": {"V 3d": {"electrons_per_atom": 3.6, "centre_eV": -1.83, "lower_mark_eV": -4.4, "upper_mark_eV": -0.2}, "Pd 4d": {"electrons_per_atom": 9.3, "centre_eV": -2.82, "lower_mark_eV": -4.6, "upper_mark_eV": -1.0}, "In 5s": {"electrons_per_atom": 1.1, "centre_eV": -6.4, "lower_mark_eV": -8.5, "upper_mark_eV": -1.8}, "In 5p": {"electrons_per_atom": 2.0, "centre_eV": -3.73, "lower_mark_eV": -6.6, "upper_mark_eV": -0.8}}, "states_at_the_fermi_level_per_eV_per_atom": 0.48, "mean_states_per_eV_per_atom_in_ranges_from_the_fermi_level": {"−1.5 to 0 eV": 1.05, "−0.3 to 0 eV": 0.58, "0 to 0.3 eV": 0.51, "0 to 1.5 eV": 0.48}, "shares_at_the_fermi_level_percent": {"Pd 4d": 46, "V 3d": 26, "In 5p": 11, "In 5s": 3, "the rest": 15}, "states_at_the_fermi_level_per_eV_per_atom_of_its_element": {"V 3d": 1.39, "Pd 4d": 0.3, "In 5s": 0.075, "In 5p": 0.29}}, "ground_state": {"method": "r²SCAN", "program": "our DFT code", "energy_above_hull_meV_per_atom": 67, "magnetic_order": "antiferromagnetic"}, "notes_on_the_results": {"notes": ["Within 1.5 eV of the Fermi level the density of states, per eV and atom and averaged over about 0.1 eV, is highest (1.73) at the lower end of that range. Within 1.5 eV of the Fermi level it is lowest (0.36) at +1.35 eV."]}, "run_times": {"this_property": ["Our DFT code, r²SCAN single point with density of states (22 atoms, 180 k-points, 1,100-point k-mesh for the density of states, spin-polarised): 8.8 min on 16 vCPUs (AMD EPYC)."]}}